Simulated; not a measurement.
{"formula": "C5H8LiNO4", "space_group": "P1", "property": "large polarons", "method": {"name": "r²SCAN+rVV10, by Fröhlich's model and Feynman's solution of it, from the band masses, the Born charges and the vibrations at Γ, with the response to a field in r²SCAN", "program": "dft", "known_error": "In our tests on six simple semiconductors and halides, the electrons' coupling lay within 20% of the value that follows from measurements in five (listed by Devreese, arXiv:cond-mat/0004497) and was half of it in CuCl (whose measured phonon we took from memory), and holes, edges of d or f bands and compounds of Pb, Bi or Po weren't tested."}, "notes": ["Masses are in electron masses, at the polar phonons' energy from each band edge, and α is the Fröhlich coupling. The model leaves out short-range forces, which can trap a carrier whatever its α.", "Here k is in the reciprocal vectors of the cell that is given.", "The remaining notes are on the crystal's structure and ground state.", "The gap in r²SCAN+rVV10 is typically 20 to 30% too narrow, by our tests."], "structure": {"cell": {"a": 5.277, "b": 7.796, "c": 7.805, "alpha": 90.2, "beta": 106.76, "gamma": 95.83}, "sites": [["Li", "1a", 0.0015, 0.0018, -0.0043], ["Li", "1a", 0.2017, 0.5228, 0.4425], ["C", "1a", 0.1138, 0.8773, 0.3643], ["C", "1a", 0.181, 0.3556, 0.0857], ["C", "1a", 0.3327, 0.6692, 0.9114], ["C", "1a", 0.4161, 0.8572, 0.8875], ["C", "1a", 0.4639, 0.394, 0.0715], ["C", "1a", 0.5355, 0.587, 0.0595], ["C", "1a", 0.6825, 0.187, 0.5189], ["C", "1a", 0.7002, 0.3813, 0.5472], ["C", "1a", 0.8687, 0.9321, 0.4096], ["C", "1a", 0.9149, 0.1232, 0.4674], ["O", "1a", 0.0219, 0.2504, 0.971], ["O", "1a", 0.1254, 0.4325, 0.2078], ["O", "1a", 0.1667, 0.9427, 0.2313], ["O", "1a", 0.2351, 0.9592, 0.8536], ["O", "1a", 0.2493, 0.7747, 0.4682], ["O", "1a", 0.515, 0.44, 0.5948], ["O", "1a", 0.6535, 0.9041, 0.8979], ["O", "1a", 0.8899, 0.4762, 0.5181], ["N", "1a", 0.5006, 0.2954, 0.9189], ["N", "1a", 0.8088, 0.8225, 0.5521], ["H", "1a", 0.097, 0.1458, 0.5792], ["H", "1a", 0.1384, 0.6584, 0.9365], ["H", "1a", 0.3057, 0.6045, 0.7816], ["H", "1a", 0.3886, 0.1749, 0.8965], ["H", "1a", 0.4538, 0.3588, 0.7994], ["H", "1a", 0.495, 0.1498, 0.4143], ["H", "1a", 0.545, 0.646, 0.1887], ["H", "1a", 0.6015, 0.3501, 0.1925], ["H", "1a", 0.657, 0.1276, 0.6408], ["H", "1a", 0.6105, 0.8208, 0.5472], ["H", "1a", 0.7019, 0.2755, 0.9452], ["H", "1a", 0.734, 0.6094, 0.0418], ["H", "1a", 0.6957, 0.9113, 0.2912], ["H", "1a", 0.8421, 0.694, 0.5361], ["H", "1a", 0.9329, 0.8665, 0.676], ["H", "1a", 0.9511, 0.1958, 0.3558]], "relaxed_in": "r²SCAN+rVV10", "starting_structure": "a measured one from the Crystallography Open Database"}, "values": {"electron_frohlich_coupling": 7.21, "electron_polaron_binding_meV": null, "electron_polaron_mass_m_e": null, "hole_frohlich_coupling": 6.76, "hole_polaron_binding_meV": null, "hole_polaron_mass_m_e": null, "mean_longitudinal_polar_phonon_meV": 55}, "ground_state": {"method": "r²SCAN+rVV10", "program": "dft", "energy_above_hull_meV_per_atom": 85, "magnetic_order": "none"}, "notes_on_the_results": {"notes": ["ε∞ is 2.54 and ε₀ is 4.36, and 1/ε∞ − 1/ε₀, as a mean over directions, is 0.164. The longitudinal polar modes that screen most lie between 16 and 205 meV. One mean stands for them only roughly.", "Electrons, at the zone-boundary point k = (−0.5, 0.5, 0.5): the conductivity mass is 6.2, and α uses ⟨√m⟩² = 5.8. Summed over the polar modes, α is 7.21, and with a mean phonon of 53 meV the length √(ħ/2mω) is 3.5 Å. The polaron is bound by 451 meV, and its mass is 140. With the band's anisotropy, the coupling adds to the polaron's mass, to first order, as α = 8.26 would in a round band. By direction and band, the masses run from about 2.9 to 18 or more, so one mass stands for them only roughly. The polaron's binding and mass count as no value, since so strongly coupled a carrier may well trap itself and hop, which a large polaron's model doesn't describe. Many carriers would lie further from the edge than the band was followed, so the conductivity mass and the polaron's mass are rough.", "Holes, at Γ: the conductivity mass is 4.7, and α uses ⟨√m⟩² = 5.2. Summed over the polar modes, α is 6.76, and with a mean phonon of 53 meV the length √(ħ/2mω) is 3.7 Å. The polaron is bound by 414 meV, and its mass is 92. With the band's anisotropy, the coupling adds to the polaron's mass, to first order, as α = 8.66 would in a round band. By direction and band, the masses run from about 2.0 to 32 or more, so one mass stands for them only roughly. The polaron's binding and mass count as no value, since so strongly coupled a carrier may well trap itself and hop, which a large polaron's model doesn't describe. Many carriers would lie further from the edge than the band was followed, so the conductivity mass and the polaron's mass are rough. Another valley at a point near k = (−0.49, 0.51, 0.19), 0.07 eV further from the gap, is left out.", "Each band within 0.12 eV of an edge is calculated out to 0.4 Å⁻¹ from it, and interpolated smoothly between the calculated directions. The conductivity mass is from the carriers' mean squared speed in those bands, by Boltzmann's weights. Their kT is set to two fifths of the phonons' energy, so that a parabolic band's current would be carried at that energy.", "For the coupling and the range of masses, a band is taken as a parabola in each direction, which understates α and the polaron's mass where it flattens further out. Where it doesn't reach the phonons' energy, the parabola is fitted where it comes nearest to that, and is rough. In the coupling, a split-off band counts by its Boltzmann factor at 300 K, or is left out if it's over 0.04 eV away and flat in some direction. A polaron's mass is the conductivity mass times the factor that Feynman's whole solution gives for the ellipsoid that best fits its band."]}, "run_times": {"this_property": ["r²SCAN+rVV10 finite-difference Γ-point phonons with their ground state (38 atoms, 32 k-points): 17 min on 16 vCPUs (Intel Xeon).", "r²SCAN DFPT permittivity and Born charges with their ground state (38 atoms, 32 k-points, further k-points of its own for the field's response): 27 s on 16 vCPUs (Intel Xeon).", "r²SCAN+rVV10 single point with band energies, 5 runs (38 atoms, 32 k-points): from 12 s (bands at 1 k-point) to 30 s (bands at 189 k-points) on 16 vCPUs (Intel Xeon), summing to 1.9 min.", "Together these used 5.1 vCPU-hours."]}}